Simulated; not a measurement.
{"formula": "AgZrCl5", "space_group": "C2/c", "property": "spin–orbit splittings at the band edges", "method": {"name": "r²SCAN with spin–orbit coupling", "program": "dft", "known_error": "In our tests on 11 semiconductors with no atom heavier than tellurium, r²SCAN's split-off energies were typically 5% under the measured ones (in Carrier and Wei, arXiv:cond-mat/0403409), while its gaps are usually too narrow, and its spin splittings have had only one test against measurement (Sakano et al., arXiv:1205.3005)."}, "notes": ["The bands, and so the gap, were made self-consistent with spin–orbit coupling, with no atom moved.", "The crystal has an inversion, which with time reversal keeps every level twofold, so no band's spins are split.", "Coordinates of k are in the reciprocal axes of the conventional cell.", "The remaining notes are on the crystal's structure and ground state.", "r²SCAN+rVV10 puts Cu's and Ag's filled d levels too high, so such a compound's gap is typically 1 to 2 eV too narrow, and can close."], "caution": "The crystal's structure or ground state is in some doubt; see the notes after the results.", "structure": {"cell": {"a": 11.835, "b": 6.612, "c": 9.808, "beta": 112.79}, "sites": [["Ag", "4e", 0, 0.4727, 0.25], ["Zr", "4a", 0, 0, 0], ["Cl", "4e", 0, 0.8711, 0.25], ["Cl", "8f", 0.1104, 0.3137, 0.495], ["Cl", "8f", 0.1915, 0.1659, 0.1324]], "relaxed_in": "r²SCAN+rVV10", "starting_structure": "a calculated one from the Alexandria database"}, "values": {"r²SCAN_gap_without_the_coupling_eV": 2.74, "r²SCAN_gap_with_the_coupling_eV": 2.72, "valence_top_at": "zone-boundary point k = (0.5, 0.5, −0.5)", "conduction_bottom_at": "zone-boundary point k = (0.5, 0.5, 0)", "valence_spin_splitting_meV": 0, "valence_spin_splitting_coefficient_α_eV_Å": 0, "conduction_spin_splitting_meV": 0, "conduction_spin_splitting_coefficient_α_eV_Å": 0}, "ground_state": {"method": "r²SCAN+rVV10", "program": "dft", "energy_above_hull_meV_per_atom": 72, "magnetic_order": "none"}, "notes_on_the_results": {"notes": ["Without the coupling, neither edge is a threefold level that lies clear of the other bands, so no split-off energy is given.", "The remaining notes are on the crystal's structure and ground state.", "The crystal's relaxation moved far from the starting structure."]}, "run_times": {"this_property": ["r²SCAN single point (14 atoms, 30 k-points): 15 s on 4 vCPUs (Intel Xeon).", "r²SCAN single point (14 atoms, 120 k-points): 26 s on 16 vCPUs (Intel Xeon).", "r²SCAN single point with band energies (14 atoms, 30 k-points, bands at 79 k-points): 20 s on 16 vCPUs (Intel Xeon).", "r²SCAN single point with band energies (14 atoms, 30 k-points, bands at 36 k-points): 27 s on 4 vCPUs (Intel Xeon).", "r²SCAN+SOC single point with band energies (14 atoms, 30 k-points, with a search for the band edges over many further k-points): 30 s on 16 vCPUs (Intel Xeon).", "Together these used 23 vCPU-minutes."]}}